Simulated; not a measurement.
{"formula": "Cs2KBP2", "space_group": "C2/m", "property": "Bader charges", "method": {"name": "r²SCAN+rVV10, with Bader's analysis of the density", "program": "our DFT code", "known_error": "In our tests on over 100 crystals, our DFT code's and VASP's mean charges of an element differed by 0.01 e in the median, and by about 0.3 e at most, in perchlorates, where our DFT code's match a calculation with all the electrons."}, "notes": ["A Bader charge is not an oxidation state: in a salt it's usually smaller, and in an alloy it also counts how the atoms share the space.", "Our own script averages the atoms' charges, and gives any maximum of the density on a bond between two like atoms of a non-metal or metalloid to those atoms.", "The remaining notes are on the crystal's structure and ground state.", "The gap in r²SCAN+rVV10 is typically 20 to 30% too narrow, by our tests."], "values": {"mean_charges_e": {"Cs": 0.75, "K": 0.76, "B": -1.06, "P": -0.6}, "mean_basin_volumes_Å3": {"Cs": 41.5, "K": 22.9, "B": 19.3, "P": 39.9}}, "structure": {"cell": {"a": 13.274, "b": 5.456, "c": 13.108, "beta": 119.03}, "sites": [["Cs", "4i", 0.3213, 0, 0.4083], ["Cs", "4i", 0.4846, 0, 0.8202], ["K", "4i", 0.2032, 0, 0.8643], ["B", "2a", 0, 0, 0], ["B", "2c", 0, 0, 0.5], ["P", "4i", 0.0288, 0, 0.3812], ["P", "4i", 0.1523, 0, 0.085]], "relaxed_in": "r²SCAN+rVV10", "starting_structure": "a calculated one from the Alexandria database"}, "ground_state": {"method": "r²SCAN+rVV10", "program": "our DFT code", "energy_above_hull_meV_per_atom": 14, "magnetic_order": "none"}, "run_times": {"this_property": ["Our DFT code, r²SCAN+rVV10 single point with Bader charges (12 atoms, 120 k-points): 18 s on 16 vCPUs (Intel Xeon)."]}}